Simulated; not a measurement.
{"formula": "InGaAl2S6", "space_group": "C2/c", "property": "effective masses", "method": {"name": "r²SCAN without spin–orbit coupling or phonons, as the bare bands' conductivity masses, averaged over each edge's carriers at 300 K", "program": "The DFT code and BoltzTraP2 26.3.1", "known_error": "In our tests against HSE06 with spin–orbit coupling, r²SCAN's mean masses were 8% off for the electrons of 12 semiconductors and 13% off for the holes of nine, which were mostly too light."}, "notes": ["A carrier's mass is the harmonic mean over directions.", "The distance to the next band is the least at one k-point, among the states within 0.1 eV of the edge.", "Coordinates of k are in the reciprocal axes of the conventional cell.", "The remaining notes are on the crystal's structure and ground state.", "The gap in r²SCAN is typically 20 to 30% too narrow, by our tests."], "structure": {"cell": {"a": 13.056, "b": 11.873, "c": 6.667, "beta": 116.07}, "sites": [["In", "4e", 0, 0.2271, 0.25], ["Ga", "4e", 0, 0.8191, 0.25], ["Al", "8f", 0.2023, 0.428, 0.2238], ["S", "8f", 0.104, 0.0941, 0.593], ["S", "8f", 0.1336, 0.2528, 0.0793], ["S", "8f", 0.1445, 0.4275, 0.4915]], "relaxed_in": "r²SCAN", "starting_structure": "a calculated one from the Alexandria database"}, "values": {"electron_mass_mₑ": 0.37, "electron_masses_by_direction_mₑ": {"at 7° from a": 0.29, "at 7° from the normal to the ab plane": 0.43, "along b": 0.45}, "electron_density_of_states_mass_mₑ": 0.36, "effective_density_of_conduction_states_at_300_K_per_cm3": 5.5e+18, "conduction_bottom_at": "Γ", "distance_to_the_next_conduction_band_eV": 0.83, "hole_mass_mₑ": 2.0, "hole_masses_by_direction_mₑ": {"at 26° from [101]": 1.1, "along b": 2.3, "at 13° from [10−1]": 7.0}, "hole_density_of_states_mass_mₑ": 2.3, "effective_density_of_valence_states_at_300_K_per_cm3": 8.8e+19, "valence_top_at": "zone-boundary point k = (0, 1, 0)", "distance_to_the_next_valence_band_eV": 0.04}, "ground_state": {"method": "r²SCAN", "program": "dft", "energy_above_hull_meV_per_atom": 101, "magnetic_order": "none"}, "run_times": {"this_property": ["r²SCAN single point with band energies, 6 runs (20 atoms, 24 k-points): from 10 s (bands at 39 k-points) to 34 s (bands at 320 k-points) on 16 vCPUs (AMD EPYC), summing to 2.4 min.", "BoltzTraP2, band interpolation and Boltzmann transport (20 atoms, 4 bands, 644 irreducible k-points): 17 s on 4 vCPUs (AMD EPYC).", "Together these used 39 vCPU-minutes."]}}